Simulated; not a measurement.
{"formula": "LaRhP", "space_group": "P2_13", "property": "Bader charges", "method": {"name": "r²SCAN, with Bader's analysis of the density", "program": "our DFT code", "known_error": "In our tests on over 100 crystals, our DFT code's and VASP's mean charges of an element differed by 0.01 e in the median, and by about 0.3 e at most, in perchlorates, where our DFT code's match a calculation with all the electrons."}, "notes": ["A Bader charge is not an oxidation state: in a salt it's usually smaller, and in an alloy it also counts how the atoms share the space.", "Our own script averages the atoms' charges, and gives any maximum of the density on a bond between two like atoms of a non-metal or metalloid to those atoms.", "Electrons between the atoms, as in an electride, count as an atom's unless the density has a maximum there."], "caution": "The crystal's structure or ground state is in some doubt; see the notes after the results.", "structure": {"cell": {"a": 6.303}, "sites": [["La", "4a", 0.0972, 0.0972, 0.0972], ["Rh", "4a", 0.4168, 0.4168, 0.4168], ["P", "4a", 0.8236, 0.8236, 0.8236]], "relaxed_in": "r²SCAN", "starting_structure": "a calculated one from the Alexandria database"}, "values": {"mean_charges_e": {"La": 1.54, "Rh": -0.73, "P": -0.81}, "mean_basin_volumes_Å3": {"La": 22.0, "Rh": 21.6, "P": 19.0}}, "ground_state": {"method": "r²SCAN", "program": "our DFT code", "energy_above_hull_meV_per_atom": 8, "magnetic_order": "none"}, "notes_on_the_results": {"notes": ["The remaining notes are on the crystal's structure and ground state.", "The crystal lies 8 meV per atom above another structure of this formula, one from the Materials Project in space group I4_1md."]}, "run_times": {"this_property": ["Our DFT code, r²SCAN single point with Bader charges (12 atoms, 432 k-points): 29 s on 4 vCPUs (AMD EPYC)."]}}